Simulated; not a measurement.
{"material": "amorphous Hf₀.₈Sc₀.₂O₁.₉ on monolayer WSe₂", "family": "amorphous insulators on monolayer channels", "design": {"channel": "WSe2", "host": "Hf", "guest": "Sc", "share": 0.2, "nitrogen": 0}, "what": "one periodic stack of amorphous Hf₀.₈Sc₀.₂O₁.₉ and monolayer WSe₂, with two interfaces", "formula": "Hf32Sc8W12H8O80Se24", "method": "A stack is periodic, with one perfect trigonal prismatic sheet of 12 formula units between the two faces of a film of the insulator. The film was melted and quenched alone by the learned potential PET-MAD, with every mass set to 25 u, and four hydrogens on each face, which extra anions balance (two H₂O in an oxide). Restraints kept it within 21 Å, the anions apart, and each hydrogen on an anion near its face. That potential, with D3's dispersion, laid the sheet on the film and set the stack's height. Then r²SCAN+rVV10 relaxed its atoms for up to about eight steps at Γ, and r²SCAN at one other k-point lined up the sheet and the film's middle by the potentials at their atoms. The insulator's edges are medians over 6 cells of the glass alone, which PET-MAD quenched and r²SCAN relaxed. They are from PBE0 with 1/ε∞ of exact exchange, in one snapshot of PET-MAD's zero-point and 300 K vibrations. The sheet is cut from the 2H crystal, as r²SCAN+rVV10 relaxes that. Its edges are the free sheet's in HSE06, each moved as spin–orbit coupling moves r²SCAN's. The code is our DFT code, but for the crystal, the spin–orbit shifts and the glass's ε∞, which are VASP's.", "check_against_measurements": {"summary": "This method failed its check, against 20 barriers for holes by photoemission on MoS₂ and WS₂ of one or more layers. A change of insulator was 1.31 eV off (root mean square), where 0.5 was allowed and predicting no change gives 1.28. The values were 1.0 eV off, and the worst, one each of TiO₂ and ZnO, 2.5 eV. Three changes of channel on silica were 0.95 eV off, against 0.57. Six conduction edges by internal photoemission were from 0.4 eV too low to 1.4 eV too high. These figures are from before hydrogen was tethered to the anions in the melt. The channel's gap, which the barrier for electrons subtracts, is unchecked, as are the density, the permittivity and the bonds.", "properties": {}}, "caveats": ["The barriers rest on the dipoles of the film's faces, which the potential and the assumed amount of hydrogen set, and the standard errors leave that out. The potential feels no long-range field, and nothing keeps a film unpolarised. So a stack's barriers are for the film's middle, between faces whose own can differ by 2 eV. An insulator that is grown on a sheet may meet it quite differently, and its screening of the sheet's gap isn't included.", "A stack has a gap if r²SCAN gives it over 0.3 eV at its one k-point. The others are averaged in, and the mean is unsound if they are the majority.", "By our own rule, a cell is partly crystallised if its cations' strongest Bragg peak is over half a perfect crystal's. Glassy ones have 0.15 to 0.4 of it, and some lie between.", "The hybrid's gaps of these glasses can miss those of real films by about 2 eV either way. Silica's is 9.9 eV against a measured 8.9 (Afanas'ev and Stesmans, 2000).", "The quick quench leaves defects in some films, such as molecules of water, or silicon with under four anions."], "this_stack": {"electron_barrier_ev": 1.489, "hole_barrier_ev": 2.98, "r2scan_gap_at_one_k_point_ev": 2.294}, "mean_of_all_stacks": {"electron_barrier_ev": 1.656, "hole_barrier_ev": 2.814, "percent_with_a_gap": 100.0}, "partly_crystallised": false, "strongest_bragg_peak_of_the_cations": 0.497, "closest_pair_across_without_hydrogen": {"atoms": "Se–O", "angstrom": 3.01}, "hydrogens_on_no_anion": 0, "quench_ps": 14.1, "structure_from_learned_potential": {"lattice_angstrom": [[11.424, 0.0, 0.0], [-5.712, 9.894, 0.0], [0.0, 0.0, 24.607]], "sites_fractional": [["W", 0.1713, 0.679, 0.0714], ["Se", 0.838, 0.3458, 0.0043], ["Se", 0.838, 0.3458, 0.1394], ["W", 0.3388, 0.0127, 0.0724], ["Se", 0.0038, 0.6786, 0.0045], ["Se", 0.0053, 0.6799, 0.1386], ["W", 0.1712, 0.1806, 0.0726], ["Se", 0.8386, 0.8461, 0.0037], ["Se", 0.8379, 0.8461, 0.1389], ["W", 0.3367, 0.511, 0.0716], ["Se", 0.0053, 0.1794, 0.0041], ["Se", 0.0037, 0.179, 0.1399], ["W", 0.5046, 0.8465, 0.0715], ["Se", 0.1708, 0.5122, 0.0037], ["Se", 0.1708, 0.5126, 0.1392], ["W", 0.5035, 0.345, 0.0721], ["Se", 0.1722, 0.0147, 0.0058], ["Se", 0.1708, 0.012, 0.1397], ["W", 0.6717, 0.6798, 0.0712], ["Se", 0.3375, 0.3451, 0.0043], ["Se", 0.3379, 0.3461, 0.1403], ["W", 0.8383, 0.0129, 0.0716], ["Se", 0.5038, 0.6788, 0.0041], ["Se", 0.5043, 0.679, 0.1379], ["W", 0.6715, 0.179, 0.0719], ["Se", 0.3378, 0.8463, 0.0043], ["Se", 0.3376, 0.8449, 0.1393], ["W", 0.8378, 0.512, 0.0719], ["Se", 0.5046, 0.1788, 0.0045], ["Se", 0.505, 0.1791, 0.1398], ["W", 0.0041, 0.8459, 0.0717], ["Se", 0.671, 0.5116, 0.0043], ["Se", 0.6703, 0.5131, 0.1387], ["W", 0.0045, 0.3453, 0.0717], ["Se", 0.6715, 0.0126, 0.004], ["Se", 0.6715, 0.0121, 0.1393], ["O", 0.5494, 0.3377, 0.3862], ["O", 0.9533, 0.2038, 0.3662], ["Hf", 0.3164, 0.8528, 0.5278], ["O", 0.7382, 0.1976, 0.3606], ["O", 0.4682, 0.747, 0.7643], ["Hf", 0.3063, 0.143, 0.4946], ["O", 0.5174, 0.6659, 0.4957], ["Hf", 0.1134, 0.1267, 0.6372], ["Hf", 0.859, 0.0515, 0.512], ["O", 0.6519, 0.6241, 0.7036], ["O", 0.9218, 0.523, 0.4505], ["Hf", 0.9157, 0.6529, 0.3047], ["O", 0.2138, 0.0949, 0.5698], ["O", 0.4103, 0.1051, 0.3364], ["Sc", 0.6412, 0.4365, 0.5644], ["O", 0.1909, 0.0595, 0.4198], ["Hf", 0.7022, 0.717, 0.5117], ["O", 0.9796, 0.3451, 0.5247], ["O", 0.7797, 0.4183, 0.7478], ["O", 0.0842, 0.7957, 0.3961], ["O", 0.9759, 0.9008, 0.633], ["O", 0.1885, 0.8379, 0.6034], ["O", 0.4863, 0.1753, 0.6925], ["Sc", 0.4971, 0.5766, 0.7757], ["O", 0.8109, 0.9184, 0.7167], ["O", 0.1709, 0.6665, 0.6869], ["Sc", 0.8911, 0.3163, 0.4166], ["Sc", 0.4018, 0.1551, 0.6193], ["Hf", 0.9548, 0.517, 0.531], ["O", 0.0778, 0.8324, 0.2878], ["O", 0.2987, 0.3066, 0.4869], ["O", 0.4999, 0.4647, 0.2946], ["O", 0.7455, 0.5942, 0.3542], ["O", 0.688, 0.8906, 0.321], ["O", 0.6409, 0.5694, 0.8119], ["Hf", 0.955, 0.4877, 0.6958], ["O", 0.8206, 0.7056, 0.4474], ["O", 0.4644, 0.0346, 0.5788], ["O", 0.9382, 0.736, 0.7984], ["O", 0.1515, 0.65, 0.537], ["O", 0.7631, 0.3562, 0.5574], ["O", 0.5874, 0.7942, 0.6546], ["Hf", 0.6102, 0.654, 0.3196], ["O", 0.4458, 0.0812, 0.4615], ["O", 0.1966, 0.1204, 0.3183], ["Hf", 0.9937, 0.8798, 0.438], ["O", 0.1739, 0.9066, 0.4998], ["O", 0.6352, 0.5101, 0.4921], ["Sc", 0.1269, 0.8257, 0.6807], ["O", 0.1251, 0.4694, 0.4307], ["O", 0.8546, 0.5274, 0.2442], ["O", 0.1745, 0.6811, 0.8161], ["Hf", 0.2583, 0.6393, 0.7578], ["O", 0.4925, 0.2462, 0.5372], ["Hf", 0.6147, 0.1606, 0.5167], ["O", 0.7499, 0.1025, 0.7597], ["O", 0.9899, 0.1438, 0.5769], ["O", 0.4979, 0.6946, 0.3755], ["Hf", 0.9119, 0.2641, 0.6045], ["O", 0.5131, 0.1384, 0.7878], ["Hf", 0.5616, 0.1571, 0.3911], ["Hf", 0.6571, 0.2013, 0.7228], ["O", 0.6466, 0.6192, 0.592], ["Hf", 0.9233, 0.0982, 0.7475], ["O", 0.0801, 0.4406, 0.7361], ["O", 0.935, 0.9679, 0.3839], ["O", 0.9918, 0.5536, 0.3456], ["O", 0.8107, 0.298, 0.6672], ["O", 0.0136, 0.4762, 0.6165], ["O", 0.7814, 0.1361, 0.4591], ["Sc", 0.6202, 0.9006, 0.724], ["Hf", 0.2106, 0.9519, 0.3411], ["O", 0.519, 0.3653, 0.6273], ["O", 0.3123, 0.7598, 0.455], ["O", 0.4181, 0.4129, 0.7265], ["O", 0.731, 0.8799, 0.5671], ["O", 0.9015, 0.6573, 0.5551], ["O", 0.7793, 0.7286, 0.269], ["O", 0.4725, 0.6863, 0.2702], ["Sc", 0.3214, 0.0959, 0.7464], ["O", 0.3217, 0.55, 0.672], ["O", 0.9364, 0.9132, 0.5125], ["O", 0.2816, 0.3406, 0.3766], ["O", 0.2421, 0.4699, 0.5628], ["O", 0.4971, 0.9617, 0.2609], ["Hf", 0.7731, 0.0247, 0.3805], ["Hf", 0.7794, 0.5959, 0.7588], ["O", 0.7245, 0.8913, 0.4534], ["Sc", 0.7589, 0.7881, 0.645], ["Hf", 0.3957, 0.2954, 0.3347], ["O", 0.9691, 0.0842, 0.8239], ["O", 0.2676, 0.3122, 0.6438], ["O", 0.0368, 0.1756, 0.465], ["Hf", 0.142, 0.6472, 0.399], ["O", 0.6027, 0.0249, 0.6719], ["O", 0.23, 0.0478, 0.6715], ["O", 0.1475, 0.8432, 0.9014], ["Hf", 0.1678, 0.3743, 0.4928], ["Hf", 0.5794, 0.9247, 0.5988], ["O", 0.2381, 0.8933, 0.7493], ["O", 0.2059, 0.041, 0.8189], ["O", 0.5544, 0.959, 0.3891], ["Hf", 0.4765, 0.8382, 0.319], ["Hf", 0.2141, 0.3642, 0.7189], ["O", 0.5338, 0.9331, 0.5103], ["Hf", 0.5065, 0.795, 0.4475], ["Hf", 0.7273, 0.4956, 0.427], ["Hf", 0.1052, 0.1711, 0.3825], ["O", 0.9956, 0.2156, 0.6728], ["Hf", 0.1262, 0.8256, 0.8218], ["Hf", 0.4791, 0.5029, 0.6522], ["O", 0.7428, 0.1134, 0.5672], ["O", 0.9314, 0.6529, 0.6931], ["O", 0.2919, 0.4907, 0.7865], ["Hf", 0.2283, 0.5997, 0.6103], ["Hf", 0.0436, 0.8532, 0.565], ["O", 0.6969, 0.3006, 0.4497], ["O", 0.3871, 0.7714, 0.5871], ["O", 0.1312, 0.1632, 0.7342], ["O", 0.2835, 0.7867, 0.3446], ["H", 0.786, 0.5242, 0.2204], ["H", 0.4776, 0.6886, 0.2309], ["H", 0.5692, 0.038, 0.243], ["H", 0.8204, 0.822, 0.2584], ["H", 0.9116, 0.0659, 0.8549], ["H", 0.5259, 0.1259, 0.8254], ["H", 0.1668, 0.9268, 0.9183], ["H", 0.1423, 0.0722, 0.8262]]}, "structure_after_r2scan": {"lattice_angstrom": [[11.424, 0.0, 0.0], [-5.712, 9.894, 0.0], [0.0, 0.0, 24.607]], "sites_fractional": [["W", 0.1683, 0.7, 0.0694], ["Se", 0.8353, 0.3669, 0.0015], ["Se", 0.8352, 0.365, 0.1374], ["W", 0.3354, 0.0326, 0.0698], ["Se", 0.0003, 0.6981, 0.0019], ["Se", 0.0025, 0.7002, 0.1377], ["W", 0.1688, 0.2007, 0.07], ["Se", 0.8357, 0.8663, 0.0015], ["Se", 0.8357, 0.8669, 0.1374], ["W", 0.3343, 0.5322, 0.0694], ["Se", 0.0022, 0.1999, 0.0016], ["Se", 0.0016, 0.2, 0.1376], ["W", 0.5013, 0.8672, 0.0695], ["Se", 0.1683, 0.5333, 0.0015], ["Se", 0.168, 0.5331, 0.1374], ["W", 0.5011, 0.3662, 0.0698], ["Se", 0.1686, 0.0342, 0.0028], ["Se", 0.1685, 0.033, 0.1377], ["W", 0.6694, 0.7002, 0.0695], ["Se", 0.3351, 0.3664, 0.0016], ["Se", 0.335, 0.3667, 0.1379], ["W", 0.8356, 0.0331, 0.0694], ["Se", 0.5018, 0.6999, 0.0018], ["Se", 0.5017, 0.7, 0.1363], ["W", 0.6688, 0.2, 0.0693], ["Se", 0.3351, 0.8663, 0.0015], ["Se", 0.3345, 0.8659, 0.1378], ["W", 0.8352, 0.5325, 0.0701], ["Se", 0.5014, 0.1997, 0.0018], ["Se", 0.5021, 0.1997, 0.1376], ["W", 0.0016, 0.8657, 0.0696], ["Se", 0.6686, 0.5328, 0.002], ["Se", 0.6676, 0.533, 0.1374], ["W", 0.0017, 0.3663, 0.0694], ["Se", 0.6686, 0.0331, 0.0016], ["Se", 0.6689, 0.0335, 0.1371], ["O", 0.5503, 0.3306, 0.3874], ["O", 0.9556, 0.1991, 0.3672], ["Hf", 0.3195, 0.8466, 0.5273], ["O", 0.7398, 0.1907, 0.3615], ["O", 0.4672, 0.7392, 0.7644], ["Hf", 0.3075, 0.137, 0.4953], ["O", 0.5228, 0.6605, 0.4971], ["Hf", 0.1118, 0.1219, 0.6379], ["Hf", 0.861, 0.046, 0.5126], ["O", 0.6506, 0.6163, 0.7048], ["O", 0.9224, 0.5172, 0.4514], ["Hf", 0.9148, 0.6461, 0.3043], ["O", 0.2132, 0.0872, 0.5708], ["O", 0.4108, 0.098, 0.3376], ["Sc", 0.6374, 0.4272, 0.5657], ["O", 0.1906, 0.0537, 0.4212], ["Hf", 0.7072, 0.7108, 0.5133], ["O", 0.9764, 0.3395, 0.5241], ["O", 0.7811, 0.4131, 0.7484], ["O", 0.0877, 0.7911, 0.3986], ["O", 0.9783, 0.8964, 0.6339], ["O", 0.1891, 0.8312, 0.6059], ["O", 0.4891, 0.1666, 0.6917], ["Sc", 0.4961, 0.5693, 0.7774], ["O", 0.8088, 0.9064, 0.7186], ["O", 0.1661, 0.6597, 0.6886], ["Sc", 0.8922, 0.3089, 0.4183], ["Sc", 0.4005, 0.1443, 0.6195], ["Hf", 0.9541, 0.5132, 0.5321], ["O", 0.0772, 0.8264, 0.2899], ["O", 0.2961, 0.2985, 0.4897], ["O", 0.5013, 0.4585, 0.2961], ["O", 0.747, 0.5881, 0.3549], ["O", 0.6906, 0.8827, 0.3225], ["O", 0.6421, 0.562, 0.8125], ["Hf", 0.9534, 0.4827, 0.6963], ["O", 0.8215, 0.6991, 0.4481], ["O", 0.466, 0.0274, 0.5788], ["O", 0.942, 0.732, 0.7969], ["O", 0.1504, 0.647, 0.5379], ["O", 0.7626, 0.3502, 0.5584], ["O", 0.5876, 0.7851, 0.6549], ["Hf", 0.6129, 0.649, 0.3196], ["O", 0.448, 0.073, 0.4618], ["O", 0.1973, 0.1144, 0.3193], ["Hf", 0.9927, 0.8737, 0.4384], ["O", 0.1799, 0.9035, 0.5012], ["O", 0.6383, 0.5029, 0.4931], ["Sc", 0.1243, 0.8212, 0.6821], ["O", 0.1245, 0.462, 0.4318], ["O", 0.8535, 0.5216, 0.2438], ["O", 0.1765, 0.6773, 0.8167], ["Hf", 0.2582, 0.633, 0.7585], ["O", 0.4925, 0.2382, 0.5375], ["Hf", 0.6173, 0.1539, 0.5169], ["O", 0.7486, 0.0937, 0.7598], ["O", 0.9966, 0.1453, 0.5755], ["O", 0.5003, 0.6885, 0.3761], ["Hf", 0.9107, 0.259, 0.6046], ["O", 0.5175, 0.1389, 0.7884], ["Hf", 0.5626, 0.1495, 0.3915], ["Hf", 0.6593, 0.1945, 0.723], ["O", 0.6467, 0.6109, 0.5935], ["Hf", 0.9204, 0.0881, 0.748], ["O", 0.0788, 0.4332, 0.7356], ["O", 0.9377, 0.9625, 0.3837], ["O", 0.9939, 0.55, 0.3458], ["O", 0.8103, 0.2934, 0.6673], ["O", 0.0118, 0.4713, 0.6166], ["O", 0.7788, 0.1277, 0.4604], ["Sc", 0.6194, 0.892, 0.7242], ["Hf", 0.2111, 0.9458, 0.3424], ["O", 0.5106, 0.3558, 0.6277], ["O", 0.3158, 0.751, 0.456], ["O", 0.4165, 0.4067, 0.7274], ["O", 0.7352, 0.8741, 0.5685], ["O", 0.9025, 0.6559, 0.5547], ["O", 0.7815, 0.7239, 0.2691], ["O", 0.476, 0.6813, 0.2705], ["Sc", 0.3268, 0.0918, 0.7467], ["O", 0.3206, 0.5467, 0.6734], ["O", 0.9401, 0.9091, 0.513], ["O", 0.2858, 0.3343, 0.3787], ["O", 0.2372, 0.4658, 0.5643], ["O", 0.5047, 0.9584, 0.2641], ["Hf", 0.7749, 0.0191, 0.3807], ["Hf", 0.7797, 0.5898, 0.7592], ["O", 0.7289, 0.8857, 0.4541], ["Sc", 0.7604, 0.7796, 0.6464], ["Hf", 0.3975, 0.2887, 0.3352], ["O", 0.9712, 0.081, 0.8245], ["O", 0.2627, 0.3088, 0.6448], ["O", 0.0349, 0.1697, 0.4649], ["Hf", 0.1424, 0.6413, 0.3995], ["O", 0.6038, 0.0169, 0.6719], ["O", 0.2314, 0.045, 0.6728], ["O", 0.1473, 0.8487, 0.901], ["Hf", 0.1651, 0.367, 0.4946], ["Hf", 0.5805, 0.9164, 0.5991], ["O", 0.242, 0.8893, 0.7496], ["O", 0.2082, 0.0382, 0.8174], ["O", 0.5565, 0.9517, 0.3901], ["Hf", 0.4776, 0.8303, 0.32], ["Hf", 0.2135, 0.359, 0.7204], ["O", 0.537, 0.9254, 0.5111], ["Hf", 0.5108, 0.7882, 0.4483], ["Hf", 0.7278, 0.4888, 0.4276], ["Hf", 0.1076, 0.1663, 0.3827], ["O", 0.9829, 0.198, 0.6722], ["Hf", 0.1287, 0.8222, 0.8218], ["Hf", 0.4767, 0.4968, 0.6531], ["O", 0.7439, 0.1067, 0.5681], ["O", 0.9266, 0.6464, 0.6917], ["O", 0.2908, 0.485, 0.7881], ["Hf", 0.2263, 0.5971, 0.6119], ["Hf", 0.0486, 0.851, 0.5657], ["O", 0.6992, 0.2942, 0.45], ["O", 0.3877, 0.7654, 0.5879], ["O", 0.1274, 0.1579, 0.7333], ["O", 0.2848, 0.78, 0.3459], ["H", 0.7838, 0.5166, 0.2202], ["H", 0.476, 0.682, 0.2312], ["H", 0.5639, 0.0253, 0.2387], ["H", 0.8221, 0.8158, 0.2565], ["H", 0.9205, 0.0627, 0.8576], ["H", 0.5316, 0.1328, 0.8266], ["H", 0.1812, 0.9377, 0.9159], ["H", 0.1469, 0.0713, 0.8263]]}, "definitions": "The barrier for holes is the channel's valence edge less the insulator's, and that for electrons is the insulator's conduction edge less the channel's. By our own rule, the glass's valence edge passes over one filled level for every 20 anions, which in oxides usually puts it 0.2 to 0.7 eV under the highest, and with nitrogen can put it further. Its conduction edge passes over up to as many empty levels that are spread over fewer than ten atoms.", "run_times": ["r²SCAN and HSE06 on the channel in our DFT code, 2 runs (3 to 12 atoms): 24 to 45 s each on 16 vCPUs (AMD EPYC, Intel Xeon).", "melt, quench and vibrations of the glass with PET-MAD, 6 runs (87 atoms): 2,039 to 2,196 s each on 4 vCPUs (AMD EPYC).", "r²SCAN relaxation of the glass in our DFT code, 6 runs (87 atoms): 123 to 295 s each on 16 vCPUs (AMD EPYC, Intel Xeon).", "levels of the glass in our DFT code, once with HSE06 and twice with dielectric-dependent PBE0, 6 runs (87 atoms): 292 to 955 s each on 16 vCPUs (AMD EPYC, Intel Xeon).", "melt and quench of the film with PET-MAD, 16 runs (128 atoms): 948 to 3,147 s each on 4 vCPUs (AMD EPYC, Intel Xeon).", "relaxation of the sheet on the film with PET-MAD and D3, 16 runs (164 atoms): 314 to 752 s each on 4 vCPUs (AMD EPYC, Intel Xeon).", "r²SCAN+rVV10 relaxation of the stack in our DFT code, 16 runs (164 atoms): 110 to 326 s each on 16 vCPUs (AMD EPYC, Intel Xeon)."]}